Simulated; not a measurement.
{"formula": "Sc2Se2S", "space_group": "Immm", "property": "spin–orbit splittings at the band edges", "method": {"name": "r²SCAN with spin–orbit coupling", "program": "dft", "known_error": "In our tests on 11 semiconductors with no atom heavier than tellurium, r²SCAN's split-off energies were typically 5% under the measured ones (in Carrier and Wei, arXiv:cond-mat/0403409), while its gaps are usually too narrow, and its spin splittings have had only one test against measurement (Sakano et al., arXiv:1205.3005)."}, "notes": ["The bands, and so the gap, were made self-consistent with spin–orbit coupling, with no atom moved.", "The crystal has an inversion, which with time reversal keeps every level twofold, so no band's spins are split.", "Coordinates of k are in the reciprocal axes of the conventional cell."], "caution": "Some of these results are doubtful; see the notes after them.", "structure": {"cell": {"a": 3.731, "b": 5.397, "c": 11.519}, "sites": [["Sc", "4i", 0, 0, 0.1571], ["Se", "4j", 0.5, 0, 0.3235], ["S", "2b", 0, 0.5, 0.5]], "relaxed_in": "r²SCAN", "starting_structure": "a calculated one from the Alexandria database"}, "values": {"r²SCAN_gap_without_the_coupling_eV": 0.74, "r²SCAN_gap_with_the_coupling_eV": 0.68, "valence_top_at": "Γ", "conduction_bottom_at": "zone-boundary point k = (0, 0, 1)", "valence_spin_splitting_meV": 0, "valence_spin_splitting_coefficient_α_eV_Å": 0, "conduction_spin_splitting_meV": 0, "conduction_spin_splitting_coefficient_α_eV_Å": 0}, "ground_state": {"method": "r²SCAN", "program": "dft", "energy_above_hull_meV_per_atom": 35, "magnetic_order": "none"}, "notes_on_the_results": {"notes": ["Without the coupling, the valence edge at Γ has three levels within 417 meV. With it, the second pair of levels there lies 281 meV lower than the first, and the third 584 meV lower. The closest fit to one threefold level has a split-off energy of 341 meV. That doesn't count as a value, since levels so far apart may be unrelated, and fit by chance.", "Without the coupling, the conduction edge isn't a threefold level that lies clear of the other bands, so it gets no split-off energy.", "The remaining notes are on the crystal's structure and ground state.", "At its size, the gap in r²SCAN is typically 20 to 40% too narrow, by our tests, and can be under half the real one."]}, "run_times": {"this_property": ["r²SCAN+SOC single point with band energies (5 atoms, 128 k-points, with a search for the band edges over many further k-points): 9 s on 16 vCPUs (AMD EPYC)."]}}